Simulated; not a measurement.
{"step": "Si3H8* → SiH3SiH2* + SiH3*", "covered_by": "CO*, 6 in the cell, or 5.7 a nm²", "face": "δ-Ni₂Si(100)", "about": "Part of a network of reactions for the thermal atomic layer deposition of Ni2Si on itself. The slab was cut from the crystal at rev-vdW-DF2's lattice (a = 5.016, b = 3.715, c = 7.040 Å), and is 6.9 Å thick, with its lowest 44% of atoms held and Ni outermost. In rev-vdW-DF2 it had the lowest surface energy, by only 1 to 3%, of 57 endings of 9 low-index faces that aren't polar, each in its smallest cell, at chemical potentials midway between those of the film's equilibria with its two neighbouring solids. In rev-vdW-DF2's tests of this slab with Cl, CO and an adatom, a finer k-mesh than the energies' moved an energy of adsorption by up to 0.007 eV (0.5%), a wider cell (where the site was the same) by 0.009 eV (0.7%), and more held layers by 0.07 eV (5.0%), where the percentages are of those energies' mean size. The film is taken to be this form of the crystal, though it may grow in another, or be amorphous.", "method": "Plane-wave PAW DFT in our DFT code. rev-vdW-DF2 made the structures and vibrations, from starts that learned potentials proposed, and r²SCAN+rVV10, optB88-vdW and RPBE are single points on those structures. optB88-vdW is close kin to rev-vdW-DF2, so their agreement shows little. RPBE has no dispersion, so it binds large fragments too weakly, to the slab and to each other. A star marks what is adsorbed. Energies are electronic, with no zero-point energy unless they say so. PET-MAD ran with D3 dispersion. The slab is Ni48Si24, with its lowest 32 atoms held, in a cell of 1.05 nm² by 25 Å, with a dipole correction. Its k-mesh is 2×2 shifted for structures and 3×3 for energies, which are extrapolated from a Gaussian smearing of 0.2 eV. Each energy had a search for lower electronic states. rev-vdW-DF2's also tested for a magnet, and the other methods have spin only where it found one. In a bond or a structure the slab's atoms are marked (s) and the layer's (l), and z is from the slab's highest atom under the layer alone. Atoms count as bonded within 1.22 times the sum of their covalent radii plus 0.1 Å, and hollows of different stacking aren't told apart. Wavenumbers are with the slab held still, so by the reduced mass the stretch of a bond to one of its atoms is too low, by up to about half where that atom is much the lighter. The layer is held still too, so the stretch of a heavy atom's bond to one of its light atoms can be several times too low. The layer's copies are spectators, and whatever the equation names is added to them. Every structure has that same count, which stay whole on the slab but are arranged anew, and its energy is taken against the layer alone, as its own search arranged it, which needn't be the lowest way. What is added can squeeze the spectators into the rest of a small cell, which can cost more than on a wide face at this coverage. Only a metal atom that is added, bare or in a complex, may bond to spectators, and not if one of its ligands is their like. Any other bond to one counts as another species, and so as another step. Whether such a layer would form, or last at a process's temperature, isn't tested here. Each reactant and product is at its lowest found, in a cell of its own with the whole layer. But Si3H8* was sought by landing the free molecule, so a lower form may lie behind a barrier. A path may pass through such a form, and the values still count from the given one.", "the_layer_alone_in_rev-vdW-DF2": {"copies_by_their_bonds": {"C to 1 Ni": 6}}, "search": "The learned potential PET-MAD began 18 scans and 40 guesses with the bonds half made, tried tops in 64 further arrangements of the spectators, and refined the lowest. DFT tried 2 of its lowest paths, and a lower one may exist. Moves between sites, of the spectators too, are taken to be faster than the step.", "known_errors": ["Against 15 barriers of small molecules on Ru, Rh, Ir and NiAl, derived from measurements (three are those of functionals that match molecular beams, one of them RPBE), the mean absolute error was 0.41 eV (46% of the mean size) in rev-vdW-DF2, 0.50 (55%) in r²SCAN+rVV10, 0.35 (39%) in optB88-vdW and 0.16 (18%) in RPBE. On average rev-vdW-DF2 put the 7 from the gas 0.56 eV (77%) too low, the 5 splittings on the surface 0.29 eV (31%) too low and the 3 recombinations 0.28 eV (22%) too high. In rev-vdW-DF2, 29 differences between them of over 0.2 eV (0.87 on average) were 58% off, and 86% had the right sign. So rev-vdW-DF2 missed our pass mark (0.2 eV and 25%, with differences under 50% off and 85% right in sign). RPBE met it. Trends between faces are barely tested. No measured case had a halogen, a precursor or a large ligand, or was on Mo or a silicide.", "That check is of clean faces. Among spectators only two values were checked, water's binding among O on Ru and CO's barrier to burning among O on Rh (with 0.44 of a layer, against the measured 0.5), and the mean absolute error was 0.18 eV (20% of the mean size) in rev-vdW-DF2, 0.33 (37%) in r²SCAN+rVV10, 0.18 (21%) in optB88-vdW and 0.27 (30%) in RPBE. These are too few for a pass.", "A lower arrangement may exist. A fragment that is no step's reactant has seldom had such a start.", "Of 161 random states and tops on covered faces, a search twice as long from another seed found one lower by over 0.1 eV for 29 (18%), by 1.12 eV at most, and only a higher one for 25. It found one for 1 of the 2 that had none.", "In 14 random cases with no spin in the narrower cells, VASP's r²SCAN+rVV10 gave the saddles' heights over their two ends within 0.008 eV of this program's on average (1.0% of their mean size), and 0.04 eV at worst."], "outcome": "The top is a saddle that was converged on DFT's forces, with a negative curvature along its mode. DFT relaxations from its two sides gave the structures before and after it. Those could stop at 0.05 eV/Å, so either may be a shelf and no true minimum. The Si–Si distance is already 3.09 Å in the minimum before this saddle, which is past what counts as a bond. DFT also followed that first stretch, and its top lies 0.35 eV lower in rev-vdW-DF2.", "top_above_the_reactants_eV": {"covered": {"rev-vdW-DF2": 0.91, "r²SCAN+rVV10": 0.91, "optB88-vdW": 1.0, "RPBE": 1.38, "range": "0.47 eV, 45% of their mean size (0.09 eV without RPBE)"}}, "top_above_the_free_molecule_eV": {"covered": {"rev-vdW-DF2": -0.53, "r²SCAN+rVV10": -0.76, "optB88-vdW": -0.45, "RPBE": 1.17, "range": "1.93 eV, 265% of their mean size (0.31 eV without RPBE)", "signs": "differ, but only by RPBE's"}}, "top_above_the_products_eV": {"covered": {"rev-vdW-DF2": 2.23, "r²SCAN+rVV10": 2.39, "optB88-vdW": 2.2, "RPBE": 2.11, "range": "0.28 eV, 13% of their mean size (0.19 eV without RPBE)"}}, "reaction_energy_eV": {"covered": {"rev-vdW-DF2": -1.31, "r²SCAN+rVV10": -1.48, "optB88-vdW": -1.2, "RPBE": -0.73, "range": "0.75 eV, 64% of their mean size (0.28 eV without RPBE)", "signs": "agree"}, "clean": {"rev-vdW-DF2": -1.29, "r²SCAN+rVV10": -1.56, "optB88-vdW": -1.07, "RPBE": -1.13}}, "entrance": "PET-MAD pressed the molecule through the layer onto the slab and lifted it off in several ways, and DFT relaxed only the highest point of the lowest one or two, with the height of its centre held and springs that keep its bonds from stretching far, which can raise it. A point whose layer then moved by over 0.8 Å is passed over, so the easiest way in may be lower. It lay 4.7 Å from the slab, and at -0.21 eV against the free molecule in rev-vdW-DF2. So no clear barrier over the gas was seen, but the potential may hide one further in. The layer moved by up to 0.3 Å in that relaxation, so a point further in may lie higher.", "rates": {"about": "By transition-state theory, at kT/h over the highest in free energy of the top and the two sides, with no tunnelling, diffusion or count of equivalent paths. Where two fragments meet, a constant is per site, and is to be multiplied by both coverages. The adsorbate's atoms vibrate harmonically on a rigid slab, with imaginary modes and those under 50 cm⁻¹ raised to that, which understates the entropy of what is loosely bound. They leave out the layer's own vibrations and the entropy of its arrangements.", "°C": [200, 300, 400], "forward": {"rev-vdW-DF2_zero_point_change_to_the_top_eV": 0.02, "rev-vdW-DF2_prefactor_over_the_top_at_300_°C_per_s": "4.5e+11", "log10_rate_constant_per_s": {"rev-vdW-DF2": [1.7, 3.4, 4.6], "r²SCAN+rVV10": [1.7, 3.4, 4.6], "optB88-vdW": [0.8, 2.7, 4.0], "RPBE": [-3.3, -0.7, 1.1], "range": [5.0, 4.1, 3.5], "range_without_RPBE": [0.9, 0.7, 0.6]}}, "backward": {"rev-vdW-DF2_zero_point_change_to_the_top_eV": 0.0, "rev-vdW-DF2_prefactor_over_the_top_at_300_°C_per_s": "3.4e+12", "log10_rate_constant_per_s": {"rev-vdW-DF2": [-11.1, -7.0, -4.1], "r²SCAN+rVV10": [-12.9, -8.5, -5.4], "optB88-vdW": [-10.9, -6.8, -3.9], "RPBE": [-9.9, -6.0, -3.3], "range": [3.0, 2.5, 2.1], "range_without_RPBE": [2.0, 1.7, 1.5]}}, "from_the_gas": {"about": "Of an ideal gas that is trapped at every collision, and then either leaves or takes this step, on 15 sites a nm². It assumes a free way to where the path begins, which may be a ready hole in the layer, so the real chance may be orders of magnitude lower.", "collisions_per_site_and_s_at_10_Pa": [8400.0, 7600.0, 7000.0], "log10_chance_per_collision_if_the_way_in_is_free": {"rev-vdW-DF2": [-1.6, -2.4, -3.0], "r²SCAN+rVV10": [0.0, -0.5, -1.2], "optB88-vdW": [-2.3, -3.0, -3.5], "RPBE": [-19.6, -17.3, -15.7], "range": [19.6, 16.8, 14.5], "range_without_RPBE": [2.3, 2.5, 2.3]}}}, "in_rev-vdW-DF2": {"apart": {"Si3H8*": "Si to 2 Ni; H to 1 Ni (×2)", "SiH3SiH2*": "Si to 2 Ni; Si to 1 Ni", "SiH3*": "Si to 2 Ni; H to 1 Ni"}, "along_the_path": {"before": {"eV_against_the_top_on_the_structures_mesh": -0.43, "parting_Si5–Si8_Å": 3.09, "bonded": "Si to 1 Ni and 1 Si; H to 1 Ni (×2); Si to 2 Ni and 1 Si"}, "top": {"eV_against_the_top_on_the_structures_mesh": 0.0, "parting_Si5–Si8_Å": 3.73, "bonded": "Si to 1 Ni and 1 Si; H to 1 Ni (×2); Si to 2 Ni and 1 Si"}, "after": {"eV_against_the_top_on_the_structures_mesh": -0.86, "parting_Si5–Si8_Å": 4.57, "bonded": "Si to 1 Ni and 1 Si; H to 1 Ni (×2); Si to 2 Ni"}}, "at_the_top": {"bonds_to_the_slab_Å": {"Si5–Si(s)": [2.39], "Si5–Ni(s)": [2.39], "H6–Ni(s)": [1.63], "Si8–Ni(s)": [2.24, 2.82], "Si8–Si(s)": [2.52], "H10–Ni(s)": [1.65]}, "own_bonds_Å": {"Si1–H2": 1.49, "Si1–H3": 1.49, "Si1–H4": 1.49, "Si1–Si5": 2.36, "Si5–H6": 1.63, "Si5–H7": 1.49, "Si8–H9": 1.49, "Si8–H10": 1.64, "Si8–H11": 1.49}, "bader_charge_e": 0.2, "bader_charges_e": {"Si1": 2.1, "Si5": 1.04, "Si8": 1.85}, "work_function_eV": {"the_layer_alone": 5.7, "with_it": 5.27}, "wavenumbers_cm-1": "84i 78 95 130 142 189 234 242 299 342 436 438 496 506 537 574 655 681 739 842 909 917 967 1119 1190 1467 1519 2109 2143 2162 2168 2191 2200", "to_the_nearest_spectators_Å": ["H7–C(l) 2.54", "H2–O(l) 2.84", "Si8–C(l) 3.07"], "structure_Å": "Si1 0.00 0.00 3.59; H2 -0.37 1.44 3.66; H3 1.18 -0.28 4.45; H4 -1.16 -0.84 4.03; Si5 0.56 -0.73 1.41; H6 -0.56 -1.89 1.16; H7 1.80 -1.53 1.47; Si8 -3.06 0.21 1.41; H9 -1.62 0.43 1.74; H10 -3.53 1.74 1.09; H11 -3.70 -0.15 2.71; Si(s) 0.69 0.30 -0.75; Ni(s) -0.82 -1.48 -0.40; Si(s) -3.07 -1.04 -0.78; Ni(s) -3.60 1.26 -0.48; Ni(s) -5.35 -0.71 0.04; C(l) 2.20 -4.03 1.33; O(l) -1.08 4.06 2.83; C(l) -5.87 -0.97 1.70"}}, "notes": ["On the clean face's lowest proposed path DFT found no saddle, as it only falls towards the products, so there is no top to compare."], "doubts": ["Some of these results are doubtful; see the notes after them."], "notes_on_the_results": {"doubts": ["On PET-MAD 11 of 56 starts of Si3H8* broke up, so it may split where it reaches the slab, as most of those starts put it in a ready hole in the layer. Its state is only the lowest that stayed whole.", "On PET-MAD 71 of 112 starts of Si3H8* on the clean face broke up, so it may split as it lands. Its state is only the lowest that stayed whole."]}, "run_times": ["a search for a fragment's layers with the learned potential PET-MAD (112 atoms): 4,357 s on 16 vCPUs (AMD EPYC).", "anneals by molecular dynamics, and relaxations with a learned potential, and not DFT (84 atoms): 110 s on one shared H100.", "relaxations with a learned potential, and not DFT (84 atoms): 2 s on one shared H100.", "rev-vdW-DF2 relaxation of a slab in our DFT code, 5 runs (84 atoms): 111 to 246 s each on 16 vCPUs (AMD EPYC, Intel Xeon).", "rev-vdW-DF2 single point on a slab in our DFT code, with a search for lower electronic states, 4 runs (84 to 95 atoms): 28 to 857 s each on 16 vCPUs (AMD EPYC, Intel Xeon).", "a search for a fragment's poses with the learned potential PET-MAD (83 atoms): 1,081 s on 16 vCPUs (AMD EPYC).", "a search for a step's saddles with the learned potential PET-MAD, 2 runs (83 to 95 atoms): 1,404 to 2,981 s each on 16 vCPUs (AMD EPYC, Intel Xeon).", "a search for a fragment's poses among spectators with the learned potential PET-MAD (95 atoms): 1,136 s on 16 vCPUs (AMD EPYC).", "rev-vdW-DF2 search for a saddle and its ends in our DFT code, with the learned potential PET-MAD choosing the steps, 2 runs (95 atoms): 533 to 2,208 s each on 16 vCPUs (AMD EPYC, Intel Xeon).", "r²SCAN+rVV10 single point on a slab in our DFT code, with a search for lower electronic states, 2 runs (84 to 95 atoms): 149 to 256 s each on 16 vCPUs (AMD EPYC, Intel Xeon).", "optB88-vdW single point on a slab in our DFT code, with a search for lower electronic states, 2 runs (84 to 95 atoms): 115 to 117 s each on 16 vCPUs (Intel Xeon).", "RPBE single point on a slab in our DFT code, with a search for lower electronic states, 2 runs (84 to 95 atoms): 32 to 91 s each on 16 vCPUs (AMD EPYC, Intel Xeon).", "rev-vdW-DF2 force constants of an adsorbate by finite differences in our DFT code, 2 runs (95 atoms): 486 to 923 s each on 16 vCPUs (Intel Xeon)."]}